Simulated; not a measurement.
{"formula": "LaMnOSe2", "space_group": "C2/m", "property": "lattice thermal conductivity", "of": {"temperature_K": 600}, "method": {"name": "the phonons' Boltzmann equation with three-phonon, four-phonon and isotope scattering but none by electrons or spins, and wave-like tunnelling between branches, on forces from r²SCAN", "program": "The DFT code, phono3py 4.13 and FourPhonon 1.3, with our own scripts for the force constants", "known_error": "In our test on six metals, against the lattice's part in published calculations that have the electrons' scattering, three came within 15% and three were about 2 to 4 times too high, and four carbides and nitrides that we checked for their high values were 4 to 9 times too high."}, "notes": ["The crystal is taken as perfectly ordered, and any mixing of its elements on one kind of site, as in a solid solution, would usually lower the conductivity, and greatly if their masses differ widely.", "The conductivity is a mean over directions, for the perfect lattice as it is at 0 K, whether or not that survives to this temperature.", "The force constants were fitted to the forces in 142 randomly displaced supercells, without the long-range forces of Born charges, which need a gap.", "The forces are those of the ferromagnetic state that was calculated, at 0 K. Heat that the spins carry is left out, and so is their scattering of phonons. That scattering would lower the lattice's part, above all where the spins are disordered.", "In r²SCAN the crystal has no gap, or one of under 0.1 eV. Heat that electrons carry, which is most of a good metal's, is left out, and so is their scattering of phonons. In our test, InAs, InSb and black phosphorus, whose calculated gaps are under 0.1 eV, came within 13% of their measured conductivities. Cu, TiC and θ-TaN came within 15% of the lattice's part in published calculations that have that scattering, but W was 4 times as high. Al was about 2 to 3.5 times as high as published even without it. TiN, HfN, TaC and NbC, which were checked for their high values, were 4 to 9 times as high as published lattice parts.", "The strongest bonds set the cubic forces' share, which says little of a loosely held atom.", "The carriers' medians are weighted by the heat that each mode carries, and that of the free path needn't be the product of the other two. These medians follow whichever modes still carry the heat, so more scattering can raise them.", "Branches are counted from the lowest at each wavevector.", "The phonons' mesh has 910 wavevectors, and a listed mode's share of the heat is that of all its equivalent wavevectors together. The modes nearest Γ also stand for the longer waves that the mesh misses, so their shares, and those of the lowest frequencies, depend on the mesh.", "Tunnelling between branches is in the conductivity, and is left out of the shares of the heat and of the medians.", "An element's sites are numbered in the order in which the structure lists them.", "The heat capacity and the diffusivity too are the vibrations' alone.", "The supercells' electrons are smeared by 0.2 eV, which weakens any anomaly that comes from the Fermi surface.", "Wavevectors q are in the reciprocal axes of the conventional cell.", "The remaining notes are on the crystal's structure and ground state.", "Without a U, r²SCAN can turn an insulating sulfide or selenide with moments into a metal, as r²SCAN did GaV₄S₈ in our tests, though most such metals had no gap in HSE06 either.", "r²SCAN can give a metal moments that are too large, or that the real one lacks, and can choose the wrong order."], "caution": "Some of these results are doubtful; see the notes after them.", "values": {"conductivity_W_per_m_K": 1.7, "conductivity_by_axis_W_per_m_K": {"a": 1.7, "b": 2.0, "c": 1.3}, "isotopically_pure_conductivity_W_per_m_K": 1.7, "conductivity_in_100_nm_grains_W_per_m_K": 1.5, "conductivity_by_axis_within_one_100_nm_grain_W_per_m_K": {"a": 1.6, "b": 1.7, "c": 1.2}, "frequency_below_which_heat_is_carried_in_100_nm_grains_cm-1": {"50%": 65, "90%": 136}, "percent_of_heat_by_the_lowest_three_branches_in_100_nm_grains": 62, "lattice_thermal_diffusivity_mm2_per_s": 0.81, "isochoric_heat_capacity_MJ_per_m3_K": 2.07, "heat_carriers": {"median_free_path_nm": 7.4, "median_speed_km_per_s": 2.2, "median_lifetime_ps": 3.2, "percent_of_heat_capacity_that_carries_half_the_heat": 2.0}, "frequency_below_which_heat_is_carried_cm-1": {"50%": 61, "90%": 132}, "percent_of_heat_by_frequency_cm-1": {"0 to 20": 5, "20 to 40": 24, "40 to 60": 20, "60 to 80": 21, "80 to 100": 9, "100 to 120": 7, "120 to 140": 6, "140 to 160": 3, "160 to 180": 1, "over 180": 5}, "percent_of_heat_by_branch": {"1": 20, "2": 23, "3": 23, "4": 6, "5": 6, "6": 2, "7 to 30": 20}, "modes_that_carry_the_most_heat": [{"branch": 3, "at": "q = (0, 1/13, 0)", "equivalent_wavevectors": 2, "frequency_cm-1": 32, "speed_km_per_s": 4.8, "lifetime_ps": 20, "percent_of_heat": 3.1}, {"branch": 3, "at": "q = (0, 0, 1/7)", "equivalent_wavevectors": 2, "frequency_cm-1": 25, "speed_km_per_s": 4.4, "lifetime_ps": 15, "percent_of_heat": 1.6}, {"branch": 3, "at": "q = (1/5, 1/13, 0)", "equivalent_wavevectors": 4, "frequency_cm-1": 42, "speed_km_per_s": 4.6, "lifetime_ps": 6.8, "percent_of_heat": 1.5}, {"branch": 3, "at": "q = (0, 1/13, 1/7)", "equivalent_wavevectors": 4, "frequency_cm-1": 38, "speed_km_per_s": 4.4, "lifetime_ps": 7.3, "percent_of_heat": 1.5}, {"branch": 2, "at": "q = (0, 0, 1/7)", "equivalent_wavevectors": 2, "frequency_cm-1": 13, "speed_km_per_s": 2.4, "lifetime_ps": 41, "percent_of_heat": 1.3}, {"branch": 1, "at": "q = (1/5, 0, 0)", "equivalent_wavevectors": 2, "frequency_cm-1": 14, "speed_km_per_s": 2.4, "lifetime_ps": 38, "percent_of_heat": 1.3}, {"branch": 3, "at": "q = (1/5, 0, 0)", "equivalent_wavevectors": 2, "frequency_cm-1": 29, "speed_km_per_s": 4.9, "lifetime_ps": 9.2, "percent_of_heat": 1.3}, {"branch": 2, "at": "q = (1/5, 1/13, 0)", "equivalent_wavevectors": 4, "frequency_cm-1": 24, "speed_km_per_s": 2.7, "lifetime_ps": 13, "percent_of_heat": 1.0}], "heat_capacity_weighted_anharmonic_linewidth_percent_of_frequency": 5.4, "cubic_forces_at_classical_thermal_displacements_percent_of_harmonic": 26, "four_phonon_percent_of_heat_carrying_phonons_scattering": 12, "tunnelling_percent_of_conductivity": 15}, "structure": {"cell": {"a": 11.499, "b": 3.968, "c": 8.569, "beta": 90.97}, "sites": [["La", "4i", 0.2288, 0, 0.6925], ["Mn", "2a", 0, 0, 0], ["Mn", "2d", 0, 0.5, 0.5], ["O", "4i", 0.3361, 0, 0.4429], ["Se", "4i", 0.0467, 0, 0.2975], ["Se", "4i", 0.3571, 0, 0.029]], "relaxed_in": "r²SCAN", "starting_structure": "a guess, made by putting other elements into another crystal's structure, and relaxing or resizing it with learned potentials"}, "ground_state": {"method": "r²SCAN", "program": "dft", "energy_above_hull_meV_per_atom": 2, "magnetic_order": "ferromagnetic"}, "notes_on_the_results": {"notes": ["The conductivity would be 15% higher without four-phonon scattering, and 1% lower in the relaxation-time approximation.", "Our own correction for the longest sound waves, which phono3py's mesh samples poorly, gives 8% of the conductivity.", "The grains' walls are taken to scatter every phonon. The conductivity in grains includes 0.25 W/(m K) of tunnelling, which was calculated again with the walls' scattering added to the modes' widths. The values by axis within one grain include tunnelling.", "Tunnelling isn't calculated again for the mean values without four-phonon scattering and with one isotope of each element, but is held at 0.25 W/(m K).", "By the fitted force constants, the lowest optical mode at Γ is 76 cm⁻¹, moving the atoms mostly along b, with 47% of its kinetic energy on Se (45% on Se2), 30% on Mn (24% on Mn1) and 21% on La; and the lowest mode of the waves that double the cell, at q = (0, 0, 1/2), is 41 cm⁻¹, moving the atoms mostly along b, with 56% of its kinetic energy on La, 25% on Se (23% on Se1) and 13% on Mn (13% on Mn2). A mode can be low because its atoms are heavy, so these shares needn't show which atom is held most loosely.", "At 600 K its phonons are strongly damped. Heat then also shifts their frequencies, which is left out, and can change the value by a third or more.", "A separate calculation of its harmonic spectrum, by frozen waves, found no imaginary mode at its own wavevectors."]}, "run_times": {"this_property": ["Drawing of randomly displaced supercells: 2 s on 4 vCPUs (AMD EPYC).", "r²SCAN single point, 146 runs (spin-polarised): from 30 s (30 atoms, 3×3×3 k-mesh) to 2.9 min (50 atoms, 48 k-points) on 16 vCPUs (AMD EPYC), summing to 2.6 h.", "phono3py and FourPhonon, phonon Boltzmann transport with three-phonon scattering and randomly sampled four-phonon processes, after a fit of force constants to given forces (10 atoms, 910 three-phonon q-points): 5.0 min on 16 vCPUs (AMD EPYC).", "Together these used 42 vCPU-hours."]}}